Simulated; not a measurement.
{"material": "amorphous Hf₅₃Ta₂₆Si₁₂Ti₉ oxide", "family": "amorphous high-κ oxides", "design": {"base": "Hf", "second": "Si", "second_percent": 12, "third": "Ta", "third_percent": 26, "fourth": "Ti", "fourth_percent": 9, "nitrogen": 0}, "nominal_atomic_percent": {"Hf": 16.93, "O": 68.05, "Si": 3.83, "Ta": 8.31, "Ti": 2.88}, "method": "One cell of this glass, which learned potentials quenched from the melt and DFT then relaxed. One cell's values scatter about the glass's. Springs kept the hot anions from pairing. So fast a quench leaves more disorder than a real glass has, and the composition may really crystallise or unmix. VASP then calculated the cells in r²SCAN+rVV10 at one k-point, without spin. A cell counts as relaxed if no force is over 0.15 eV/Å. A learned potential proposes how the ions follow a strain or a field, and directions in which it slides are pinned. That can leave one cell's modulus a fifth too high. The moduli are Voigt's averages, an upper bound. Neighbours are counted within 1.32 times the cation's usual distance to its three nearest anions, and their means are over the cations. The mean bond length averages each kind of bond's median. The formation energy is from the elements' crystals and molecules, whose runs had their own cutoff and k-meshes, with no correction. The electrons' responses are plain r²SCAN's. The spectrum is of independent electrons on a finer mesh, with the empty bands raised by HSE06's shift. Tauc's line is fitted where α is 30,000 to 200,000 per cm, and no gap is given where it ends well below the cells' lowest transitions. The index is at 633 nm, from ε∞ in a finite field, with that spectrum's dispersion.", "check_against_measurements": {"summary": "Against measurements on dense films and bulk glasses of oxides and oxynitrides, this method's mean error, and its root-mean-square error in a change, were: density 1% low and 5% (45 cases); Young's modulus 18% low and 21% (29 cases); index 1% high and 3% (34 cases); dielectric constant κ 3% low and 37% (76 cases); Tauc gap 13% low and 23% (31 cases, and 1 with no value). Over amorphous materials of all sorts, they were 1% high and 2% for 50 bond lengths, and 1% high and 13% for 53 coordination numbers. No formation energy or thermal conductivity was compared.", "properties": {"density": {"bar": "met", "least_change_taken_as_resolved": "12%"}, "Young's modulus": {"bar": "missed, with an error in a change of 21% (23% among films), against a bar of 11% and 64% for predicting no change", "least_change_taken_as_resolved": "26%"}, "refractive index": {"bar": "missed, with an error in a change of 4.1% among films, against a bar of 3.5% and 19% for predicting no change", "least_change_taken_as_resolved": "7%"}, "dielectric constant κ": {"bar": "missed, with an error in a change of 37% (45% among films), against a bar of 15% and 90% for predicting no change", "least_change_taken_as_resolved": "57%"}, "Tauc gap": {"bar": "missed, with an error in a change of 23%, against a bar of 9% and 39% for predicting no change", "least_change_taken_as_resolved": "26%"}, "mean bond length": {"bar": "missed, with an error in a change of 2.7% among films, against a bar of 2% and 22% for predicting no change", "least_change_taken_as_resolved": "4%"}, "mean coordination number": {"bar": "missed, with an error in a change of 13% (15% among films), against a bar of 10% and 69% for predicting no change", "least_change_taken_as_resolved": "17%"}}}, "atoms_in_the_cell": {"Hf": 17, "O": 68, "Si": 4, "Ta": 8, "Ti": 3}, "density_g_per_cm3": 7.385, "youngs_modulus_gpa": 111.242, "mean_coordination": 5.469, "mean_bond_length_angstrom": 1.99, "formation_energy_ev_per_atom": -3.369, "static_dielectric_constant": 15.253, "refractive_index": 2.023, "tauc_gap_ev": 4.695, "bulk_modulus_gpa": 92.352, "shear_modulus_gpa": 42.81, "electronic_dielectric_constant": 3.961, "hse06_gap_between_levels_at_gamma_ev": 4.819, "failures": [], "structure_from_the_learned_potential": {"cubic_cell_side_angstrom": 10.966, "positions_angstrom": {"Hf": [[2.371, 10.071, 2.235], [1.15, 2.53, 2.334], [7.047, 1.88, 2.581], [5.614, 1.341, 6.107], [5.353, 9.516, 1.094], [1.551, 4.622, 7.763], [9.689, 5.231, 6.054], [9.037, 4.457, 2.47], [3.296, 4.388, 10.658], [1.194, 5.193, 3.973], [3.87, 7.32, 3.249], [7.02, 4.762, 10.939], [4.097, 1.618, 1.33], [5.347, 4.367, 3.938], [6.02, 9.545, 8.444], [7.479, 1.469, 9.778], [10.53, 3.538, 10.18]], "O": [[10.593, 5.553, 9.514], [3.914, 1.714, 5.13], [10.635, 9.562, 6.369], [4.091, 2.377, 10.362], [8.706, 0.58, 0.117], [3.39, 7.658, 5.175], [1.502, 3.668, 9.581], [10.677, 10.672, 8.647], [6.113, 5.925, 7.215], [5.088, 5.002, 0.202], [5.673, 6.338, 3.83], [10.001, 4.863, 4.174], [7.935, 10.465, 8.856], [6.878, 8.756, 4.077], [0.727, 7.095, 3.655], [5.423, 9.015, 10.213], [8.699, 5.922, 7.826], [2.087, 9.473, 7.323], [6.969, 2.673, 0.429], [1.717, 3.126, 4.262], [9.022, 2.457, 2.327], [7.299, 8.839, 1.44], [7.433, 5.659, 1.8], [8.177, 10.101, 6.225], [1.523, 0.889, 5.7], [5.08, 2.785, 2.699], [2.602, 1.083, 2.602], [9.648, 9.615, 4.001], [0.025, 10.012, 1.583], [2.734, 3.275, 1.287], [7.234, 3.809, 3.487], [9.167, 4.285, 0.426], [5.616, 0.55, 9.47], [5.237, 7.551, 1.758], [1.645, 8.973, 10.04], [8.272, 0.146, 2.688], [2.409, 3.257, 6.687], [9.832, 1.193, 5.873], [0.057, 1.979, 0.658], [4.67, 8.125, 7.802], [9.032, 7.275, 2.957], [2.344, 8.017, 1.745], [8.221, 6.612, 5.582], [3.798, 4.688, 8.569], [10.568, 3.749, 7.451], [9.233, 2.397, 9.127], [5.239, 10.634, 6.944], [2.232, 6.024, 10.846], [2.182, 6.546, 7.803], [3.555, 10.672, 0.679], [6.667, 3.844, 9.023], [0.356, 4.385, 2.239], [9.801, 8.017, 8.841], [7.361, 1.706, 7.49], [5.487, 3.722, 5.842], [1.203, 9.619, 3.895], [8.386, 3.706, 6.053], [2.862, 0.579, 8.91], [5.827, 0.514, 1.602], [0.765, 5.467, 5.954], [10.957, 1.051, 3.301], [10.756, 7.466, 1.018], [3.236, 5.36, 3.53], [4.052, 9.428, 2.99], [6.769, 0.937, 4.492], [7.449, 8.206, 7.688], [4.702, 2.286, 7.821], [7.992, 6.369, 10.163]], "Si": [[9.305, 6.509, 9.268], [4.247, 1.37, 9.1], [2.432, 2.218, 5.453], [7.483, 6.752, 6.998]], "Ta": [[5.391, 4.232, 7.733], [9.108, 2.379, 7.079], [9.289, 9.57, 7.806], [9.79, 0.602, 1.626], [0.131, 10.778, 4.986], [10.593, 8.299, 2.773], [7.086, 7.445, 2.624], [3.077, 7.93, 6.976]], "Ti": [[1.415, 7.539, 0.221], [1.512, 10.28, 8.831], [7.844, 10.204, 4.463]]}}, "structure_relaxed_by_dft": {"cubic_cell_side_angstrom": 10.942, "positions_angstrom": {"Hf": [[2.359, 10.065, 2.236], [1.154, 2.527, 2.324], [7.049, 1.884, 2.574], [5.592, 1.33, 6.087], [5.356, 9.487, 1.121], [1.537, 4.645, 7.768], [9.663, 5.204, 6.044], [9.031, 4.458, 2.464], [3.283, 4.391, 10.635], [1.198, 5.164, 3.989], [3.864, 7.305, 3.266], [7.002, 4.75, 10.913], [4.105, 1.619, 1.324], [5.332, 4.348, 3.93], [6.003, 9.524, 8.434], [7.448, 1.46, 9.747], [10.506, 3.502, 10.151]], "O": [[10.57, 5.499, 9.424], [3.89, 1.716, 5.114], [10.597, 9.498, 6.358], [4.093, 2.395, 10.336], [8.678, 0.588, 0.119], [3.4, 7.615, 5.203], [1.504, 3.648, 9.57], [10.631, 10.706, 8.598], [6.075, 5.92, 7.171], [5.07, 4.997, 0.231], [5.676, 6.322, 3.835], [10.006, 4.814, 4.174], [7.906, 10.455, 8.846], [6.86, 8.747, 4.1], [0.779, 7.068, 3.634], [5.469, 8.987, 10.22], [8.658, 5.913, 7.789], [2.089, 9.507, 7.274], [6.949, 2.674, 0.437], [1.689, 3.109, 4.258], [9.033, 2.451, 2.315], [7.307, 8.811, 1.477], [7.422, 5.647, 1.789], [8.149, 10.097, 6.215], [1.499, 0.896, 5.723], [5.081, 2.773, 2.7], [2.611, 1.089, 2.598], [9.633, 9.573, 3.99], [0.05, 9.973, 1.583], [2.735, 3.273, 1.29], [7.235, 3.808, 3.467], [9.155, 4.264, 0.417], [5.577, 0.544, 9.446], [5.231, 7.53, 1.781], [1.633, 9.007, 9.999], [8.265, 0.151, 2.684], [2.406, 3.282, 6.679], [9.784, 1.163, 5.808], [0.069, 1.957, 0.645], [4.656, 8.093, 7.851], [9.041, 7.208, 2.971], [2.35, 8.012, 1.717], [8.194, 6.584, 5.535], [3.764, 4.704, 8.547], [10.554, 3.694, 7.405], [9.186, 2.394, 9.097], [5.199, 10.605, 6.934], [2.201, 6.026, 10.783], [2.137, 6.583, 7.818], [3.566, 10.644, 0.686], [6.648, 3.835, 9.001], [0.374, 4.385, 2.229], [9.791, 7.996, 8.819], [7.316, 1.698, 7.46], [5.491, 3.687, 5.826], [1.21, 9.573, 3.898], [8.349, 3.686, 6.035], [2.817, 0.63, 8.894], [5.832, 0.512, 1.604], [0.757, 5.477, 5.962], [0.018, 1.022, 3.289], [10.738, 7.432, 1.0], [3.249, 5.331, 3.545], [4.031, 9.401, 3.014], [6.752, 0.935, 4.476], [7.43, 8.195, 7.648], [4.677, 2.287, 7.79], [7.986, 6.352, 10.142]], "Si": [[9.289, 6.486, 9.229], [4.221, 1.384, 9.074], [2.411, 2.222, 5.462], [7.448, 6.742, 6.95]], "Ta": [[5.362, 4.224, 7.711], [9.083, 2.352, 7.046], [9.258, 9.547, 7.785], [9.782, 0.596, 1.617], [0.132, 10.742, 4.98], [10.595, 8.259, 2.763], [7.083, 7.412, 2.663], [3.072, 7.94, 6.993]], "Ti": [[1.417, 7.556, 0.198], [1.485, 10.304, 8.779], [7.832, 10.197, 4.451]]}}, "run_times": ["melt and quench on the learned potential PET-MAD-S 1.6 (with VASP's single points, to correct its pressure), 6 runs (100 to 101 atoms): 7,405 to 10,725 s each on 4 vCPUs (AMD EPYC).", "r²SCAN+rVV10 relaxation in VASP, 6 runs (100 to 101 atoms): 395 to 1,835 s each on 16 vCPUs (AMD EPYC).", "r²SCAN response to a field in VASP, 4 runs (100 atoms): 1,629 to 2,803 s each on 16 vCPUs (AMD EPYC).", "r²SCAN+rVV10 force constants in VASP, 4 runs (100 atoms): 763 to 1,117 s each on 16 vCPUs (AMD EPYC).", "r²SCAN+rVV10 elastic constants in VASP, 6 runs (100 to 101 atoms): 1,047 to 2,246 s each on 16 vCPUs (AMD EPYC).", "HSE06 levels in VASP, 4 runs (100 atoms): 137 to 278 s each on 16 vCPUs (AMD EPYC, Intel Xeon).", "r²SCAN optical spectrum in VASP, 4 runs (100 atoms): 725 to 1,131 s each on 16 vCPUs (AMD EPYC)."]}